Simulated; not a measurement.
{"material": "amorphous La₀.₈Zr₀.₂O₁.₆ on Si₃Ge", "family": "amorphous insulators on silicon, germanium and other cubic channels", "design": {"channel": "Si3Ge", "host": "La", "guest": "Zr", "share": 0.2, "nitrogen": 0}, "what": "one periodic stack of amorphous La₀.₈Zr₀.₂O₁.₆ and Si₃Ge(001), with two interfaces", "formula": "La32Zr8Ge24O80Si64", "method": "A stack is periodic, with two abrupt interfaces on Si₃Ge(001), and has no native oxide, interlayer, hydrogen or fixed charge. The insulator has just enough extra anions to take the electrons of the faces' cut bonds. The channel is an unstrained, ordered cell of eight atoms, and not a random alloy. The insulator was melted and quenched between the faces by the learned potential PET-MAD, with every mass set to 25 u, under restraints that keep the channel whole, its back bonds free of anions, the anions apart and the film unpolarised. Then r²SCAN relaxed it for up to about eight steps at one k-point, with the channel's inner planes held, and lined up the two sides by the potentials at their atoms. The insulator's edges are medians over 6 cells of the glass alone, which PET-MAD quenched and r²SCAN relaxed. They are from PBE0 with 1/ε∞ of exact exchange, in one snapshot of PET-MAD's zero-point and 300 K vibrations. The channel's edges are HSE06's at r²SCAN's lattice, with the valence edge raised as spin–orbit coupling raises r²SCAN's. The code is our DFT code, but for the channel's lattice and spin–orbit shift and the glass's ε∞, which are VASP's.", "check_against_measurements": {"summary": "This method failed its check, against internal photoemission from one group on 12 channels and photoemission from seven groups on silicon. Between channels, a change in the insulator's conduction edge over the channel's valence edge was 0.68 eV off (root mean square), where 0.5 was allowed and predicting no change gives 0.70. A change of insulator was 0.69 eV off for electrons, against 0.64, and 0.87 for holes, against 0.92. Without silica, both were about twice as far off as predicting no change. Against internal photoemission, the conduction edges of insulators other than silica lay 0.5 eV too low on silicon, on average, and 0.5 eV too high on germanium. Barriers for holes were 0.7 eV too high on average, and Al₂O₃'s and HfO₂'s on silicon 0.9 to 2.3 eV too high. Nine of the alloy channels weren't compared, SiGe among them. The channel's gap, which the barrier for electrons subtracts, is unchecked, as are the density, the permittivity and the bonds.", "properties": {}}, "caveats": ["The potential feels no long-range field, and it sets where the ions near the interface end up, and so the interface's dipole. Melting eight pairs again in r²SCAN moved their mean barriers by up to 0.7 eV, and the standard errors leave that out.", "A stack has a gap if r²SCAN gives it over 0.3 eV at its one k-point. The others are averaged in, and the mean is unsound if they are the majority.", "By our own rule, a cell is partly crystallised if its cations' strongest Bragg peak is over half a perfect crystal's. Glassy ones have 0.15 to 0.4 of it, and some lie between.", "The hybrid's gaps of these glasses can miss those of real films by about 2 eV either way. Silica's is 9.9 eV against a measured 8.9 (Afanas'ev and Stesmans, 2000)."], "against_photoemission": "This very pair wasn't compared. In the check's AlLaO₃ on Si, the insulator's conduction edge over the channel's valence edge is within 0.1 eV of one group's measured value, and the barrier for holes is 0.36 eV above what follows from that group's gap of the insulator. In the check's LaLuO₃ on Si, the insulator's conduction edge over the channel's valence edge is 0.12 eV below one group's measured value, and the barrier for holes is 0.21 eV above what follows from that group's gap of the insulator. In the check's LaScO₃ on Si, the insulator's conduction edge over the channel's valence edge is 0.18 eV below one group's measured value, and the barrier for holes is within 0.1 eV of what follows from that group's gap of the insulator. This design may miss by another amount.", "this_stack": {"electron_barrier_ev": 2.491, "hole_barrier_ev": 2.068, "r2scan_gap_at_one_k_point_ev": 0.661}, "mean_of_all_stacks": {"electron_barrier_ev": 2.069, "hole_barrier_ev": 2.49, "percent_with_a_gap": 100.0}, "partly_crystallised": false, "strongest_bragg_peak_of_the_cations": 0.35, "mean_atom_of_the_channel_faces": {"bonds_to_insulator_anions": 1.938, "bonds_to_insulator_cations": 0.0, "bonds_along_the_face": 0.0, "share_with_under_four_bonds": 0.062}, "largest_force_left_ev_angstrom": 1.16, "quench_ps": 13.8, "structure_from_learned_potential": {"lattice_angstrom": [[10.99, 0.0, 0.0], [0.0, 10.99, 0.0], [0.0, 0.0, 32.122]], "sites_fractional": [["Si", 0.0334, 0.0148, 0.427], ["Si", 0.2373, 0.2217, 0.4279], ["Si", 0.9755, 0.4815, 0.4279], ["Si", 0.2804, 0.7735, 0.4264], ["Si", 0.4792, 0.9847, 0.436], ["Si", 0.7822, 0.2654, 0.4274], ["Si", 0.5241, 0.5258, 0.4237], ["Si", 0.7301, 0.7336, 0.4309], ["Ge", 0.126, 0.3723, 0.3876], ["Si", 0.3823, 0.1216, 0.387], ["Ge", 0.1335, 0.8731, 0.3843], ["Si", 0.384, 0.6336, 0.3834], ["Ge", 0.6304, 0.3706, 0.3862], ["Si", 0.8894, 0.1259, 0.386], ["Ge", 0.6228, 0.8799, 0.3902], ["Si", 0.8751, 0.6303, 0.3873], ["Si", 0.0029, 0.2515, 0.3417], ["Ge", 0.2557, 0.0032, 0.3412], ["Si", 0.0006, 0.7499, 0.3431], ["Ge", 0.2527, 0.5026, 0.3432], ["Si", 0.5006, 0.2491, 0.3432], ["Ge", 0.7531, 0.0026, 0.3445], ["Si", 0.5055, 0.757, 0.3417], ["Ge", 0.7533, 0.5033, 0.3421], ["Si", 0.1236, 0.1264, 0.2994], ["Si", 0.3764, 0.3736, 0.2994], ["Si", 0.1236, 0.6264, 0.2994], ["Si", 0.3764, 0.8736, 0.2994], ["Si", 0.6236, 0.1264, 0.2994], ["Si", 0.8764, 0.3736, 0.2994], ["Si", 0.6236, 0.6264, 0.2994], ["Si", 0.8764, 0.8736, 0.2994], ["Si", 0.9986, 0.0014, 0.2575], ["Si", 0.2514, 0.2486, 0.2575], ["Si", 0.9986, 0.5014, 0.2575], ["Si", 0.2514, 0.7486, 0.2575], ["Si", 0.4986, 0.0014, 0.2575], ["Si", 0.7514, 0.2486, 0.2575], ["Si", 0.4986, 0.5014, 0.2575], ["Si", 0.7514, 0.7486, 0.2575], ["Ge", 0.1236, 0.3736, 0.2148], ["Si", 0.3764, 0.1264, 0.2148], ["Ge", 0.1236, 0.8736, 0.2148], ["Si", 0.3764, 0.6264, 0.2148], ["Ge", 0.6236, 0.3736, 0.2148], ["Si", 0.8764, 0.1264, 0.2148], ["Ge", 0.6236, 0.8736, 0.2148], ["Si", 0.8764, 0.6264, 0.2148], ["Si", 0.9986, 0.2486, 0.1711], ["Ge", 0.2514, 0.0014, 0.1711], ["Si", 0.9986, 0.7486, 0.1711], ["Ge", 0.2514, 0.5014, 0.1711], ["Si", 0.4986, 0.2486, 0.1711], ["Ge", 0.7514, 0.0014, 0.1711], ["Si", 0.4986, 0.7486, 0.1711], ["Ge", 0.7514, 0.5014, 0.1711], ["Si", 0.1236, 0.1264, 0.1283], ["Si", 0.3764, 0.3736, 0.1283], ["Si", 0.1236, 0.6264, 0.1283], ["Si", 0.3764, 0.8736, 0.1283], ["Si", 0.6236, 0.1264, 0.1283], ["Si", 0.8764, 0.3736, 0.1283], ["Si", 0.6236, 0.6264, 0.1283], ["Si", 0.8764, 0.8736, 0.1283], ["Si", 0.0009, 0.9996, 0.0843], ["Si", 0.2509, 0.2528, 0.0855], ["Si", 0.9974, 0.4995, 0.0857], ["Si", 0.2505, 0.7521, 0.0865], ["Si", 0.5013, 0.9978, 0.0863], ["Si", 0.757, 0.2454, 0.0859], ["Si", 0.4996, 0.4951, 0.0866], ["Si", 0.7516, 0.749, 0.0854], ["Ge", 0.116, 0.3709, 0.0413], ["Si", 0.3852, 0.1314, 0.0452], ["Ge", 0.1283, 0.8726, 0.0402], ["Si", 0.374, 0.6241, 0.0467], ["Ge", 0.6268, 0.3663, 0.0442], ["Si", 0.8764, 0.1214, 0.0402], ["Ge", 0.6248, 0.8718, 0.0417], ["Si", 0.8776, 0.6257, 0.0424], ["Si", 0.0212, 0.2233, 0.9956], ["Ge", 0.2555, 0.0208, 0.9983], ["Si", 0.0141, 0.7327, 0.9988], ["Ge", 0.2258, 0.5285, 0.0013], ["Si", 0.5299, 0.2232, 0.9992], ["Ge", 0.7459, 0.0025, 0.9941], ["Si", 0.5119, 0.7193, 0.0024], ["Ge", 0.7307, 0.5116, 0.9998], ["O", 0.2874, 0.4861, 0.9533], ["La", 0.5183, 0.943, 0.9268], ["O", 0.1618, 0.1859, 0.6037], ["O", 0.3253, 0.1825, 0.789], ["O", 0.296, 0.2728, 0.4712], ["O", 0.8915, 0.1343, 0.647], ["O", 0.4928, 0.9902, 0.6163], ["O", 0.959, 0.8383, 0.6531], ["O", 0.833, 0.5927, 0.5396], ["O", 0.9682, 0.1788, 0.5328], ["O", 0.6516, 0.3324, 0.6243], ["O", 0.9495, 0.4366, 0.7943], ["La", 0.6511, 0.7088, 0.8348], ["La", 0.0527, 0.2904, 0.663], ["Zr", 0.8568, 0.8876, 0.9134], ["O", 0.5228, 0.118, 0.6927], ["O", 0.3277, 0.0329, 0.9491], ["O", 0.6128, 0.6215, 0.9865], ["La", 0.2494, 0.4984, 0.4907], ["La", 0.2052, 0.0711, 0.7404], ["O", 0.2527, 0.4925, 0.7568], ["La", 0.6801, 0.1193, 0.6406], ["O", 0.025, 0.7026, 0.7979], ["La", 0.2016, 0.5151, 0.5977], ["O", 0.7528, 0.4463, 0.9515], ["O", 0.2309, 0.6028, 0.8436], ["La", 0.7019, 0.0753, 0.8356], ["La", 0.0174, 0.0067, 0.6135], ["La", 0.8668, 0.1325, 0.7433], ["O", 0.1377, 0.6432, 0.543], ["Zr", 0.5127, 0.406, 0.5893], ["O", 0.4618, 0.4737, 0.4654], ["La", 0.2511, 0.7246, 0.7865], ["O", 0.542, 0.5834, 0.8805], ["O", 0.1512, 0.489, 0.6707], ["O", 0.949, 0.9014, 0.5528], ["O", 0.7567, 0.2942, 0.8599], ["O", 0.8456, 0.0568, 0.8973], ["O", 0.828, 0.6524, 0.7074], ["La", 0.8301, 0.0358, 0.5129], ["O", 0.9411, 0.7993, 0.9621], ["O", 0.4979, 0.4203, 0.7167], ["O", 0.3691, 0.3909, 0.6285], ["O", 0.7985, 0.5554, 0.8532], ["La", 0.9716, 0.7344, 0.5096], ["O", 0.2905, 0.7366, 0.6073], ["O", 0.9654, 0.4267, 0.6031], ["O", 0.518, 0.0419, 0.4807], ["O", 0.4794, 0.2912, 0.9583], ["O", 0.9802, 0.9427, 0.4662], ["La", 0.7994, 0.4913, 0.6378], ["La", 0.01, 0.5486, 0.7352], ["O", 0.9514, 0.9188, 0.7414], ["La", 0.3462, 0.1533, 0.6417], ["O", 0.7153, 0.252, 0.7776], ["O", 0.3991, 0.6312, 0.6821], ["La", 0.2761, 0.2779, 0.9299], ["La", 0.6065, 0.3967, 0.9038], ["O", 0.9718, 0.8262, 0.8702], ["O", 0.7349, 0.9925, 0.705], ["O", 0.0846, 0.4009, 0.8707], ["Zr", 0.5487, 0.9257, 0.729], ["La", 0.3602, 0.6392, 0.9015], ["O", 0.8749, 0.3764, 0.4423], ["La", 0.6, 0.606, 0.7243], ["O", 0.6002, 0.5768, 0.6019], ["La", 0.9304, 0.3937, 0.5338], ["O", 0.0504, 0.199, 0.728], ["La", 0.0034, 0.5939, 0.8601], ["La", 0.2969, 0.7881, 0.5382], ["O", 0.1156, 0.6383, 0.9799], ["La", 0.6358, 0.6228, 0.5266], ["Zr", 0.8429, 0.8354, 0.6991], ["O", 0.7667, 0.7782, 0.4772], ["O", 0.9318, 0.0791, 0.8115], ["Zr", 0.3226, 0.4579, 0.6995], ["O", 0.7849, 0.8718, 0.8098], ["O", 0.3118, 0.9947, 0.5461], ["O", 0.1459, 0.3817, 0.5371], ["O", 0.4557, 0.2188, 0.5596], ["O", 0.3829, 0.5213, 0.5506], ["O", 0.8901, 0.4009, 0.6906], ["O", 0.0257, 0.5274, 0.4724], ["La", 0.2446, 0.3768, 0.8252], ["O", 0.6335, 0.7959, 0.6829], ["O", 0.6238, 0.411, 0.5344], ["Zr", 0.9664, 0.8867, 0.8069], ["O", 0.5576, 0.0335, 0.7786], ["O", 0.6169, 0.1121, 0.9824], ["O", 0.6777, 0.0647, 0.5626], ["O", 0.6542, 0.5257, 0.7869], ["O", 0.1778, 0.9279, 0.7985], ["O", 0.5464, 0.7688, 0.7658], ["Zr", 0.7781, 0.4115, 0.8104], ["La", 0.5291, 0.2737, 0.4925], ["O", 0.2252, 0.713, 0.4681], ["O", 0.1346, 0.1192, 0.4439], ["O", 0.6931, 0.842, 0.8954], ["O", 0.1838, 0.0147, 0.6654], ["O", 0.6297, 0.6218, 0.4419], ["O", 0.512, 0.8189, 0.5501], ["O", 0.3702, 0.9078, 0.715], ["O", 0.1436, 0.7104, 0.7261], ["O", 0.1379, 0.1332, 0.9871], ["O", 0.4055, 0.8388, 0.872], ["La", 0.9768, 0.2208, 0.8788], ["O", 0.5234, 0.086, 0.8734], ["La", 0.3293, 0.0335, 0.8446], ["La", 0.2163, 0.8025, 0.6733], ["La", 0.5072, 0.2368, 0.7511], ["O", 0.3819, 0.3753, 0.8781], ["O", 0.2861, 0.2649, 0.6986], ["O", 0.9921, 0.2735, 0.9502], ["Zr", 0.5023, 0.0103, 0.5553], ["La", 0.4997, 0.7524, 0.6284], ["O", 0.438, 0.7682, 0.9624], ["La", 0.1847, 0.1719, 0.5333], ["O", 0.7306, 0.2083, 0.4702], ["O", 0.1948, 0.1741, 0.8724], ["O", 0.3769, 0.8769, 0.4451]]}, "structure_after_r2scan": {"lattice_angstrom": [[10.99, 0.0, 0.0], [0.0, 10.99, 0.0], [0.0, 0.0, 32.122]], "sites_fractional": [["Si", 0.0278, 0.0136, 0.4255], ["Si", 0.2311, 0.2208, 0.427], ["Si", 0.9685, 0.4795, 0.4263], ["Si", 0.2774, 0.7707, 0.4249], ["Si", 0.4728, 0.9834, 0.4346], ["Si", 0.7741, 0.2645, 0.426], ["Si", 0.5212, 0.525, 0.423], ["Si", 0.7236, 0.7359, 0.4298], ["Ge", 0.1217, 0.3726, 0.3872], ["Si", 0.3782, 0.123, 0.3866], ["Ge", 0.1301, 0.8718, 0.3836], ["Si", 0.3825, 0.6326, 0.3824], ["Ge", 0.6255, 0.3707, 0.3851], ["Si", 0.8847, 0.1261, 0.3852], ["Ge", 0.6183, 0.8805, 0.389], ["Si", 0.8718, 0.6315, 0.3869], ["Si", 0.0012, 0.2502, 0.3412], ["Ge", 0.2543, 0.002, 0.3408], ["Si", 0.9989, 0.7486, 0.3423], ["Ge", 0.2511, 0.5012, 0.3428], ["Si", 0.4983, 0.248, 0.3424], ["Ge", 0.7514, 0.002, 0.3436], ["Si", 0.504, 0.7559, 0.3409], ["Ge", 0.7516, 0.503, 0.3418], ["Si", 0.1236, 0.1264, 0.2994], ["Si", 0.3764, 0.3736, 0.2994], ["Si", 0.1236, 0.6264, 0.2994], ["Si", 0.3764, 0.8736, 0.2994], ["Si", 0.6236, 0.1264, 0.2994], ["Si", 0.8764, 0.3736, 0.2994], ["Si", 0.6236, 0.6264, 0.2994], ["Si", 0.8764, 0.8736, 0.2994], ["Si", 0.9986, 0.0014, 0.2575], ["Si", 0.2514, 0.2486, 0.2575], ["Si", 0.9986, 0.5014, 0.2575], ["Si", 0.2514, 0.7486, 0.2575], ["Si", 0.4986, 0.0014, 0.2575], ["Si", 0.7514, 0.2486, 0.2575], ["Si", 0.4986, 0.5014, 0.2575], ["Si", 0.7514, 0.7486, 0.2575], ["Ge", 0.1236, 0.3736, 0.2148], ["Si", 0.3764, 0.1264, 0.2148], ["Ge", 0.1236, 0.8736, 0.2148], ["Si", 0.3764, 0.6264, 0.2148], ["Ge", 0.6236, 0.3736, 0.2148], ["Si", 0.8764, 0.1264, 0.2148], ["Ge", 0.6236, 0.8736, 0.2148], ["Si", 0.8764, 0.6264, 0.2148], ["Si", 0.9986, 0.2486, 0.1711], ["Ge", 0.2514, 0.0014, 0.1711], ["Si", 0.9986, 0.7486, 0.1711], ["Ge", 0.2514, 0.5014, 0.1711], ["Si", 0.4986, 0.2486, 0.1711], ["Ge", 0.7514, 0.0014, 0.1711], ["Si", 0.4986, 0.7486, 0.1711], ["Ge", 0.7514, 0.5014, 0.1711], ["Si", 0.1236, 0.1264, 0.1283], ["Si", 0.3764, 0.3736, 0.1283], ["Si", 0.1236, 0.6264, 0.1283], ["Si", 0.3764, 0.8736, 0.1283], ["Si", 0.6236, 0.1264, 0.1283], ["Si", 0.8764, 0.3736, 0.1283], ["Si", 0.6236, 0.6264, 0.1283], ["Si", 0.8764, 0.8736, 0.1283], ["Si", 0.0036, 0.9969, 0.0852], ["Si", 0.2488, 0.2556, 0.0855], ["Si", 0.9941, 0.5031, 0.0864], ["Si", 0.2481, 0.7531, 0.086], ["Si", 0.4988, 0.0017, 0.0859], ["Si", 0.7543, 0.2482, 0.0868], ["Si", 0.4981, 0.4948, 0.0869], ["Si", 0.749, 0.7512, 0.0863], ["Ge", 0.1075, 0.3719, 0.042], ["Si", 0.3837, 0.1366, 0.045], ["Ge", 0.1253, 0.8727, 0.0386], ["Si", 0.3648, 0.6161, 0.0471], ["Ge", 0.627, 0.369, 0.0444], ["Si", 0.8869, 0.1298, 0.0434], ["Ge", 0.6049, 0.8531, 0.0414], ["Si", 0.8788, 0.6361, 0.0439], ["Si", 0.0209, 0.2255, 0.9944], ["Ge", 0.2519, 0.0236, 0.0011], ["Si", 0.0058, 0.7386, 0.9954], ["Ge", 0.2134, 0.5247, 0.0008], ["Si", 0.5312, 0.227, 0.9994], ["Ge", 0.7253, 0.0159, 0.0148], ["Si", 0.4956, 0.6968, 0.9989], ["Ge", 0.7388, 0.5185, 0.0045], ["O", 0.2724, 0.4667, 0.9547], ["La", 0.496, 0.917, 0.9232], ["O", 0.1371, 0.1736, 0.6013], ["O", 0.3073, 0.1799, 0.7855], ["O", 0.2891, 0.2701, 0.4707], ["O", 0.8672, 0.1301, 0.6378], ["O", 0.4755, 0.9786, 0.6139], ["O", 0.8904, 0.8442, 0.6502], ["O", 0.812, 0.592, 0.5332], ["O", 0.9465, 0.18, 0.5257], ["O", 0.6225, 0.321, 0.6275], ["O", 0.9117, 0.448, 0.7892], ["La", 0.6172, 0.706, 0.8386], ["La", 0.0247, 0.2825, 0.6588], ["Zr", 0.8415, 0.8653, 0.9031], ["O", 0.4641, 0.0888, 0.6974], ["O", 0.3243, 0.0214, 0.9526], ["O", 0.6069, 0.6084, 0.9862], ["La", 0.2384, 0.4914, 0.4896], ["La", 0.1955, 0.0643, 0.7344], ["O", 0.2135, 0.4891, 0.752], ["La", 0.6623, 0.1091, 0.6361], ["O", 0.0003, 0.6981, 0.7938], ["La", 0.179, 0.5074, 0.5949], ["O", 0.788, 0.464, 0.9571], ["O", 0.2049, 0.5906, 0.8397], ["La", 0.6814, 0.0815, 0.8397], ["La", 0.0005, 0.9878, 0.6147], ["La", 0.8416, 0.1183, 0.7442], ["O", 0.1202, 0.6385, 0.5404], ["Zr", 0.4918, 0.395, 0.5889], ["O", 0.4613, 0.475, 0.4657], ["La", 0.2182, 0.7194, 0.7821], ["O", 0.527, 0.5749, 0.8853], ["O", 0.1268, 0.4895, 0.6668], ["O", 0.9544, 0.9018, 0.5497], ["O", 0.747, 0.2861, 0.8617], ["O", 0.8216, 0.0394, 0.903], ["O", 0.786, 0.6391, 0.7019], ["La", 0.8166, 0.0288, 0.5099], ["O", 0.9273, 0.8061, 0.9603], ["O", 0.4635, 0.4124, 0.7188], ["O", 0.3472, 0.3874, 0.6277], ["O", 0.7695, 0.5396, 0.8575], ["La", 0.9554, 0.7287, 0.507], ["O", 0.2738, 0.7214, 0.6038], ["O", 0.9398, 0.4245, 0.6006], ["O", 0.5127, 0.0368, 0.4799], ["O", 0.4964, 0.2904, 0.9562], ["O", 0.974, 0.9406, 0.4643], ["La", 0.773, 0.4833, 0.638], ["La", 0.9816, 0.5504, 0.73], ["O", 0.8856, 0.8966, 0.747], ["La", 0.3252, 0.1454, 0.636], ["O", 0.6932, 0.2449, 0.7794], ["O", 0.3792, 0.6229, 0.6815], ["La", 0.294, 0.2569, 0.9255], ["La", 0.6425, 0.4224, 0.9094], ["O", 0.9845, 0.8092, 0.8689], ["O", 0.698, 0.9987, 0.7036], ["O", 0.0487, 0.3794, 0.8602], ["Zr", 0.5184, 0.9221, 0.7315], ["La", 0.3336, 0.6071, 0.898], ["O", 0.8674, 0.375, 0.441], ["La", 0.5704, 0.5981, 0.7263], ["O", 0.5801, 0.5689, 0.6006], ["La", 0.9077, 0.3918, 0.531], ["O", 0.0215, 0.1602, 0.7192], ["La", 0.9821, 0.5798, 0.8537], ["La", 0.2709, 0.7897, 0.5364], ["O", 0.1075, 0.6391, 0.9788], ["La", 0.611, 0.611, 0.5248], ["Zr", 0.7898, 0.8272, 0.6983], ["O", 0.7557, 0.7899, 0.4752], ["O", 0.9106, 0.0728, 0.8131], ["Zr", 0.2926, 0.4448, 0.6965], ["O", 0.7757, 0.8691, 0.8342], ["O", 0.2978, 0.9963, 0.5441], ["O", 0.1261, 0.3752, 0.5348], ["O", 0.4467, 0.2141, 0.5611], ["O", 0.3706, 0.5034, 0.5481], ["O", 0.868, 0.3902, 0.6896], ["O", 0.017, 0.5273, 0.4707], ["La", 0.2204, 0.3674, 0.8205], ["O", 0.5948, 0.7957, 0.6841], ["O", 0.6168, 0.3997, 0.5356], ["Zr", 0.9538, 0.8807, 0.8083], ["O", 0.5341, 0.0266, 0.7826], ["O", 0.6206, 0.1091, 0.9872], ["O", 0.6642, 0.0501, 0.5607], ["O", 0.6206, 0.5151, 0.7898], ["O", 0.1429, 0.9234, 0.797], ["O", 0.5486, 0.7665, 0.7682], ["Zr", 0.7512, 0.4055, 0.8105], ["La", 0.5187, 0.2691, 0.4933], ["O", 0.2234, 0.7065, 0.4662], ["O", 0.1298, 0.1167, 0.4426], ["O", 0.6722, 0.8072, 0.9076], ["O", 0.1846, 0.9913, 0.6613], ["O", 0.6263, 0.6222, 0.4408], ["O", 0.489, 0.8086, 0.5474], ["O", 0.3379, 0.8772, 0.7303], ["O", 0.1088, 0.7191, 0.7202], ["O", 0.1421, 0.1419, 0.9878], ["O", 0.4061, 0.8187, 0.8661], ["La", 0.9707, 0.1957, 0.8786], ["O", 0.4949, 0.0772, 0.8754], ["La", 0.3226, 0.0202, 0.8373], ["La", 0.2303, 0.7835, 0.6731], ["La", 0.4901, 0.2283, 0.7502], ["O", 0.348, 0.3862, 0.8754], ["O", 0.2478, 0.2595, 0.6934], ["O", 0.9776, 0.263, 0.9494], ["Zr", 0.4879, 0.9977, 0.5526], ["La", 0.4785, 0.7419, 0.6253], ["O", 0.4173, 0.7423, 0.9603], ["La", 0.1574, 0.1655, 0.5302], ["O", 0.7191, 0.2063, 0.4681], ["O", 0.1923, 0.1597, 0.8713], ["O", 0.3704, 0.8763, 0.4438]]}, "definitions": "The barrier for holes is the channel's valence edge less the insulator's, and that for electrons is the insulator's conduction edge less the channel's. By our own rule, the glass's valence edge passes over one filled level for every 20 anions, which in oxides usually puts it 0.2 to 0.7 eV under the highest, and with nitrogen can put it further. Its conduction edge passes over up to as many empty levels that are spread over fewer than ten atoms.", "run_times": ["r²SCAN and HSE06 on the channel's crystal in our DFT code (8 atoms): 120 s on 16 vCPUs (Intel Xeon).", "melt, quench and vibrations of the glass with PET-MAD, 6 runs (91 atoms): 1,679 to 1,784 s each on 4 vCPUs (AMD EPYC).", "r²SCAN relaxation of the glass in our DFT code, 6 runs (91 atoms): 136 to 759 s each on 16 vCPUs (AMD EPYC, Intel Xeon).", "levels of the glass in our DFT code, once with HSE06 and twice with dielectric-dependent PBE0, 6 runs (91 atoms): 269 to 463 s each on 16 vCPUs (AMD EPYC, Intel Xeon).", "melt and quench of the insulator on the channel with PET-MAD, 10 runs (208 atoms): 804 to 1,732 s each on 16 vCPUs (AMD EPYC, Intel Xeon).", "r²SCAN relaxation of the stack in our DFT code, 10 runs (208 atoms): 160 to 319 s each on 16 vCPUs (AMD EPYC, Intel Xeon)."]}